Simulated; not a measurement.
{"formula": "MgTe6O13", "space_group": "R-3", "property": "spin–orbit splittings at the band edges", "method": {"name": "r²SCAN with spin–orbit coupling", "program": "dft", "known_error": "In our tests on 11 semiconductors with no atom heavier than tellurium, r²SCAN's split-off energies were typically 5% under the measured ones (in Carrier and Wei, arXiv:cond-mat/0403409), while its gaps are usually too narrow, and its spin splittings have had only one test against measurement (Sakano et al., arXiv:1205.3005)."}, "notes": ["The bands, and so the gap, were made self-consistent with spin–orbit coupling, with no atom moved.", "The crystal has an inversion, which with time reversal keeps every level twofold, so no band's spins are split.", "Coordinates of k are in the reciprocal axes of the conventional cell.", "The remaining notes are on the crystal's structure and ground state.", "The gap in r²SCAN is typically 20 to 30% too narrow, by our tests."], "values": {"r²SCAN_gap_without_the_coupling_eV": 3.51, "r²SCAN_gap_with_the_coupling_eV": 3.45, "valence_top_at": "near k = (0.37, 0.21, 0.42)", "conduction_bottom_at": "zone-boundary point k = (0, 0, 1.5)", "valence_spin_splitting_meV": 0, "valence_spin_splitting_coefficient_α_eV_Å": 0, "conduction_spin_splitting_meV": 0, "conduction_spin_splitting_coefficient_α_eV_Å": 0}, "structure": {"cell": {"a": 10.205, "c": 19.148}, "sites": [["Mg", "6c", 0, 0, 0.2434], ["Te", "18f", 0.0624, 0.2321, 0.9088], ["Te", "18f", 0.0832, 0.238, 0.4042], ["O", "6c", 0, 0, 0.412], ["O", "18f", 0.0021, 0.2524, 0.5528], ["O", "18f", 0.0516, 0.1921, 0.8136], ["O", "18f", 0.055, 0.183, 0.0693], ["O", "18f", 0.091, 0.8873, 0.307]], "relaxed_in": "r²SCAN", "starting_structure": "a measured one from the Crystallography Open Database"}, "ground_state": {"method": "r²SCAN", "program": "dft", "energy_above_hull_meV_per_atom": 1, "magnetic_order": "none"}, "notes_on_the_results": {"notes": ["Without the coupling, neither edge is a threefold level that lies clear of the other bands, so no split-off energy is given."]}, "run_times": {"this_property": ["r²SCAN+SOC single point with band energies (40 atoms, 3×3×3 k-mesh, with a search for the band edges over many further k-points): 35 s on 16 vCPUs (AMD EPYC)."]}}